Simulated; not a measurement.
{"formula": "U2As", "space_group": "P2_1/m", "property": "plasma frequency and Fermi velocity", "method": {"name": "r²SCAN", "program": "The DFT code and BoltzTraP2 26.3.1", "known_error": "In our tests on 28 metals, its plasma frequencies missed the measured ones by 13% in the median and were mostly too high, most of all in the magnets Fe and FeSn, at 1.7 and 2.6 times the measured."}, "notes": ["BoltzTraP2 interpolated the bands from 1141 irreducible k-points. The sums over the Fermi surface are at 300 K, without spin–orbit coupling. The plasma frequency is Drude's, unscreened. All electrons are taken to have one mean free path λ, which isn't calculated. Correlations that make electrons heavier are left out.", "In reality an actinide's 5f bands are much changed by spin–orbit coupling and by correlation, which are left out, so these figures are only a rough guide wherever those bands reach the Fermi level.", "These are the figures of the magnetic order that is given, and can change much with that order.", "The remaining notes are on the crystal's structure and ground state.", "A partly filled 5f shell has several states in r²SCAN, and a calculation can end in one that is up to 0.1 eV per atom above the lowest, with another gap and another ranking of the magnetic orders. In our tests, r²SCAN's volumes for metals with moments on uranium ran from 4% too small to 7% too large.", "DFT can miss strong correlation in the 5f bands of uranium, so the real states at the Fermi level may be quite different.", "r²SCAN can give a metal moments that are too large, or that the real one lacks, and can choose the wrong order."], "caution": "The crystal's structure or ground state is in some doubt; see the notes after the results.", "values": {"plasma_frequency_eV": 2.08, "rms_fermi_velocity_1e5_m_per_s": 1.87, "resistivity_times_mean_free_path_1e-16_ohm_m2": 23.3, "lowest_plasma_frequency_eV": 1.5, "highest_plasma_frequency_eV": 2.35, "resistivity_times_mean_free_path_along_best_axis_1e-16_ohm_m2": 17.5, "resistivity_times_mean_free_path_along_worst_axis_1e-16_ohm_m2": 39.8, "spin_polarisation_of_current_percent": -2}, "structure": {"cell": {"a": 3.858, "b": 4.47, "c": 7.669, "beta": 96.75}, "sites": [["U", "2e", 0.1365, 0.25, 0.4656], ["U", "2e", 0.7889, 0.25, 0.1623], ["As", "2e", 0.6866, 0.25, 0.7758]], "relaxed_in": "r²SCAN", "starting_structure": "a calculated one from the Alexandria database"}, "ground_state": {"method": "r²SCAN", "program": "dft", "energy_above_hull_meV_per_atom": 135, "magnetic_order": "ferromagnetic"}, "notes_on_the_results": {"notes": ["The plasma frequency is 2.35 eV at 4° from the normal to the bc plane, 2.30 along b and 1.50 at 4° from c, with a root mean square of 2.08.", "The resistivity times λ is 17.5 × 10⁻¹⁶ Ω m² at 6° from the normal to the bc plane, 21.6 along b and 39.8 at 6° from c, with a harmonic mean of 23.3.", "The mean plasma frequency is 1.46 eV for the majority spin and 1.49 eV for the minority spin, which add in squares. In these sums the two spins have 0.70 and 0.34 states per eV and atom, with root-mean-square velocities of 1.60 and 2.33 × 10⁵ m/s. With one relaxation time, the current's spin polarisation is 2%, in favour of the minority spin.", "The remaining notes are on the crystal's structure and ground state.", "The ground state's moments on uranium are the spins alone, without the orbital moments that spin–orbit coupling brings. The real moments on uranium, and their order, may be quite different, and in many such metals they vanish."]}, "run_times": {"this_property": ["r²SCAN single point with band energies, 6 runs (6 atoms, 756 k-points, spin-polarised): from 98 s (bands at 171 k-points) to 2.5 min (bands at 320 k-points) on 16 vCPUs (Intel Xeon), summing to 13 min.", "BoltzTraP2, band interpolation and Boltzmann transport, 3 runs (6 atoms, 17 bands): from 7 s (171 irreducible k-points) to 17 s (1,141 irreducible k-points) on 4 vCPUs (AMD EPYC), summing to 31 s.", "Together these used 3.6 vCPU-hours."]}}